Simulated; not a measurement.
{"formula": "PdPtCu2", "space_group": "R3m", "property": "relaxed structure and formation energy", "method": {"name": "r²SCAN", "program": "dft", "known_error": "On alloys and other crystals with few anions or none in our tests, it missed measured formation enthalpies by 0.05 eV per atom and volumes by 1.5% on average. Its competing phases and elements may have used any of our builds. Put on one zero, their energies agreed within 0.13 meV per atom in nine of ten, but about one magnetic run in fifty ended in another state."}, "notes": ["A learned potential took the relaxation's first steps, and DFT finished it. No distortion of lower symmetry was looked for, except any that an order of spins or orbitals brings, so the crystal may be unstable against one.", "The values with spin–orbit coupling rest on a further run, with no atom moved. All the others leave it out.", "The hull is built from a list of measured and predicted phases of these elements, in the same method. Most of those were relaxed by a learned potential and then loosely by DFT, which in a few left the potential's cell as it was.", "In our tests the cohesive energies of 22 transition metals missed by 0.4 eV per atom on average, and a compound carries its elements' errors in proportion.", "The states at the Fermi level are averaged over about 0.1 eV.", "A label such as Cu1 counts that element's sites, in the structure's order.", "The formation energy is relative to fcc Pd (ferromagnetic in r²SCAN, unlike the real metal; the moments lower that metal by about 10 meV per Pd atom), fcc Pt and fcc Cu."], "structure": {"cell": {"a": 2.707, "c": 25.546}, "sites": [["Pd", "3a", 0, 0, 0], ["Pt", "3a", 0, 0, 0.167], ["Cu", "3a", 0, 0, 0.416], ["Cu", "3a", 0, 0, 0.5844]], "relaxed_in": "r²SCAN", "before_relaxation": {"source": "a calculated one from the Alexandria database", "space_group": "R3m", "cell": {"a": 2.735, "c": 25.919}, "sites": [["Pd", "3a", 0, 0, 0], ["Pt", "3a", 0, 0, 0.167], ["Cu", "3a", 0, 0, 0.4162], ["Cu", "3a", 0, 0, 0.5842]]}}, "values": {"formation_energy_eV_per_atom": -0.123, "energy_above_hull_meV_per_atom": 31, "cohesive_energy_eV_per_atom": 4.52, "band_gap_eV": 0.0, "states_at_fermi_level_per_eV_per_atom": 0.41, "unenhanced_sommerfeld_coefficient_mJ_per_K2_per_mol_of_atoms": 0.97, "density_g_per_cm3": 13.17, "volume_Å3_per_atom": 13.51, "magnetic_order": "none", "formation_energy_with_spin_orbit_eV_per_atom": -0.119, "band_gap_with_spin_orbit_eV": 0.0, "states_at_fermi_level_with_spin_orbit_per_eV_per_atom": 0.42, "dimensions_of_bonding": 3, "is_polar": true, "nearest_neighbours_Å": {"Pd–Cu": 2.62, "Pt–Cu": 2.65}, "neighbours": {"Pd": "6 Cu (3 at 2.62 and 3 at 2.63 Å) and 6 Pd at 2.71 Å [cuboctahedron]", "Pt": "6 Cu (3 at 2.65 and 3 at 2.66 Å) and 6 Pt at 2.71 Å [anticuboctahedron]", "Cu1": "3 Pd at 2.63 Å, 3 Pt at 2.66 Å and 6 Cu at 2.71 Å [anticuboctahedron]", "Cu2": "3 Pd at 2.62 Å, 3 Pt at 2.65 Å and 6 Cu at 2.71 Å [cuboctahedron]"}, "lowest_mixture_of_other_formulas": [{"formula": "PdCu", "space_group": "Pm-3m", "share_of_atoms": 0.5, "formation_energy_eV_per_atom": -0.124, "structure_is_from": "the Materials Project"}, {"formula": "PtCu", "space_group": "R-3m", "share_of_atoms": 0.5, "formation_energy_eV_per_atom": -0.184, "structure_is_from": "the Materials Project"}], "energy_above_that_mixture_meV_per_atom": 31}, "notes_on_the_results": {"notes": ["Another structure of this formula, one from Alexandria in space group Cmmm, lies 20 meV per atom below the crystal. That structure has a formation energy of −0.144 eV per atom and 13.4 Å³ per atom, and is listed with 4 atoms in its primitive cell. On its own mesh of k-points, that structure's gap is zero in r²SCAN.", "No lower state came from starting with parallel or opposed spins."]}, "run_times": {"relaxation_and_ground_state": ["The learned potential PET-MAD, first guess at the structure, which DFT may not use (4 atoms): 15 s on 4 vCPUs (AMD EPYC).", "r²SCAN single point, 8 runs: from 9 s (4 atoms, 675 k-points, light settings) to 26 s (8 atoms, 361 k-points, spin-polarised, light settings) on 4 vCPUs (Intel Xeon), summing to 2.1 min.", "r²SCAN single point, 2 runs (8 atoms, 392 k-points, spin-polarised, light settings): 16 to 23 s each on 16 vCPUs (Intel Xeon).", "r²SCAN relaxation (4 atoms, 784 k-points, 6 steps): 18 s on 4 vCPUs (Intel Xeon).", "r²SCAN relaxation (4 atoms, 4,563 k-points, 6 steps): 16 s on 16 vCPUs (Intel Xeon).", "r²SCAN single point with band energies (4 atoms, 1,024 k-points, bands at 438 k-points): 38 s on 4 vCPUs (Intel Xeon).", "r²SCAN single point with density of states (4 atoms, 2,646 k-points): 33 s on 4 vCPUs (Intel Xeon).", "r²SCAN+SOC single point with density of states (4 atoms, 2,646 k-points): 42 s on 16 vCPUs (Intel Xeon).", "Together these used 41 vCPU-minutes."]}}